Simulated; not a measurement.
{"series": "Core levels of the products of the adsorption of compounds of Hf on α-quartz SiO₂(0001) with 9.7 geminal silanols per nm²", "what_changes": "the ligands", "about": "These values are gathered from the members' own records, and the series may have further members that aren't given here. A pair of members is compared in the methods that have both. The methods disagree on it if two put it in opposite orders, each by more than any stated margin, and it's otherwise too close to tell if one is within that margin. Signs are counted likewise. A percentage is null where the mean size is within the margin. Agreement between methods doesn't show that they're right.", "quantities": [{"quantity": "Hf 4f7/2 binding energy from the clean face's vacuum level, in eV", "methods_and_checks": ["Plane-wave PAW DFT in VASP 6.6.1, as the difference of total energies with and without a core hole, corrected on a surface for the hole's periodic images. Each functional takes the same structure, which r²SCAN+rVV10 in our DFT code relaxed, mostly from a learned potential's proposal. Each element's binding energies are tied to one measured line, so the functionals' agreement on their size shows little, and it's their changes between members that test them. The runs have a frozen core, and on our test molecules r²SCAN's 2p shifts of Al, Si, P and S were on average 6 to 7% larger than all-electron PySCF's, by up to 0.6 eV, and some metals' were off by as large a share or more. A small shift whose initial- and final-state parts nearly cancel can be off by a larger one. A member with unlike atoms of an element gives the sort that its note names. Unless the quantity names an element, that atom can be of another element from one member to the next, as the one that binds comes first. Outside metals each face has its own zero, its vacuum level, so a change of binding energy between faces includes that of their potentials, and spectra wouldn't show it as it stands. Members can differ in their site and coverage, and their own records have the known errors."], "members": [{"member": "HfCp(NMe2)3", "note": "4f7/2 of Hf in C11H25HfN3, bonded to 3 N and 5 C, and to O of the surface; its sort is unchecked against measurements", "r²SCAN": 22.25, "HSE06": 22.22, "PBEsol": 21.9}, {"member": "Hf(NEtMe)4", "note": "4f7/2 of Hf in C12H33HfN4, bonded to 4 N, and to O of the surface; its sort is unchecked against measurements", "r²SCAN": 20.63, "HSE06": 20.63, "PBEsol": 20.28}], "agreement": {"margin": 0.1, "all methods": {"on_each_member's_sign": {"agree": 2, "disagree": 0}, "on_each_pair's_order": {"agree": 1, "disagree": 0}}, "HSE06 against r²SCAN": {"on_each_member's_sign": {"agree": 2, "disagree": 0}, "on_each_pair's_order": {"agree": 1, "disagree": 0}, "mean_difference": -0.015, "mean_absolute_difference_as_percent_of_the_mean_size": 0.1, "mean_absolute_difference_in_changes_between_members_as_percent_of_their_mean_size": 1.9}, "PBEsol against r²SCAN": {"on_each_member's_sign": {"agree": 2, "disagree": 0}, "on_each_pair's_order": {"agree": 1, "disagree": 0}, "mean_difference": -0.35, "mean_absolute_difference_as_percent_of_the_mean_size": 1.6, "mean_absolute_difference_in_changes_between_members_as_percent_of_their_mean_size": 0.0}}}, {"quantity": "shift of the named atom's line from the free molecule's, in eV", "methods_and_checks": ["Plane-wave PAW DFT in VASP 6.6.1, as the difference of total energies with and without a core hole, corrected on a surface for the hole's periodic images. Each functional takes the same structure, which r²SCAN+rVV10 in our DFT code relaxed, mostly from a learned potential's proposal. Each element's binding energies are tied to one measured line, so the functionals' agreement on their size shows little, and it's their changes between members that test them. The runs have a frozen core, and on our test molecules r²SCAN's 2p shifts of Al, Si, P and S were on average 6 to 7% larger than all-electron PySCF's, by up to 0.6 eV, and some metals' were off by as large a share or more. A small shift whose initial- and final-state parts nearly cancel can be off by a larger one. A member with unlike atoms of an element gives the sort that its note names. Unless the quantity names an element, that atom can be of another element from one member to the next, as the one that binds comes first. Outside metals each face has its own zero, its vacuum level, so a change of binding energy between faces includes that of their potentials, and spectra wouldn't show it as it stands. Members can differ in their site and coverage, and their own records have the known errors."], "members": [{"member": "HfCp(NMe2)3", "note": "4f7/2 of Hf in C11H25HfN3, bonded to 3 N and 5 C, and to O of the surface; counted from free HfCp(NMe2)3's Hf bonded to 3 N and 5 C; its sort is unchecked against measurements", "r²SCAN": 1.81, "HSE06": 1.83, "PBEsol": 1.73}, {"member": "Hf(NEtMe)4", "note": "4f7/2 of Hf in C12H33HfN4, bonded to 4 N, and to O of the surface; counted from free Hf(NEtMe)4's Hf bonded to 4 N; its sort is unchecked against measurements", "r²SCAN": 0.49, "HSE06": 0.51, "PBEsol": 0.42}], "agreement": {"margin": 0.1, "all methods": {"on_each_member's_sign": {"agree": 2, "disagree": 0}, "on_each_pair's_order": {"agree": 1, "disagree": 0}}, "HSE06 against r²SCAN": {"on_each_member's_sign": {"agree": 2, "disagree": 0}, "on_each_pair's_order": {"agree": 1, "disagree": 0}, "mean_difference": 0.02, "mean_absolute_difference_as_percent_of_the_mean_size": 1.7, "mean_absolute_difference_in_changes_between_members_as_percent_of_their_mean_size": 0.0}, "PBEsol against r²SCAN": {"on_each_member's_sign": {"agree": 2, "disagree": 0}, "on_each_pair's_order": {"agree": 1, "disagree": 0}, "mean_difference": -0.075, "mean_absolute_difference_as_percent_of_the_mean_size": 6.5, "mean_absolute_difference_in_changes_between_members_as_percent_of_their_mean_size": 0.8}}}, {"quantity": "N 1s binding energy from the clean face's vacuum level, in eV", "methods_and_checks": ["Plane-wave PAW DFT in VASP 6.6.1, as the difference of total energies with and without a core hole, corrected on a surface for the hole's periodic images. Each functional takes the same structure, which r²SCAN+rVV10 in our DFT code relaxed, mostly from a learned potential's proposal. Each element's binding energies are tied to one measured line, so the functionals' agreement on their size shows little, and it's their changes between members that test them. The runs have a frozen core, and on our test molecules r²SCAN's 2p shifts of Al, Si, P and S were on average 6 to 7% larger than all-electron PySCF's, by up to 0.6 eV, and some metals' were off by as large a share or more. A small shift whose initial- and final-state parts nearly cancel can be off by a larger one. A member with unlike atoms of an element gives the sort that its note names. Unless the quantity names an element, that atom can be of another element from one member to the next, as the one that binds comes first. Outside metals each face has its own zero, its vacuum level, so a change of binding energy between faces includes that of their potentials, and spectra wouldn't show it as it stands. Members can differ in their site and coverage, and their own records have the known errors."], "members": [{"member": "HfCp(NMe2)3", "note": "1s of N in C11H25HfN3, bonded to H, 2 C and Hf; the mean of 1 at 405.35 and 1 at 406.12 in r²SCAN; its sort is unchecked against measurements", "r²SCAN": 405.74, "HSE06": 405.84, "PBEsol": 405.77}, {"member": "Hf(NEtMe)4", "note": "1s of N in C12H33HfN4, bonded to H, 2 C and Hf; its sort is unchecked against measurements", "r²SCAN": 405.4, "HSE06": 405.49, "PBEsol": 405.42}], "agreement": {"margin": 0.1, "all methods": {"on_each_member's_sign": {"agree": 2, "disagree": 0}, "on_each_pair's_order": {"agree": 1, "disagree": 0}}, "HSE06 against r²SCAN": {"on_each_member's_sign": {"agree": 2, "disagree": 0}, "on_each_pair's_order": {"agree": 1, "disagree": 0}, "mean_difference": 0.095, "mean_absolute_difference_as_percent_of_the_mean_size": 0.0, "mean_absolute_difference_in_changes_between_members_as_percent_of_their_mean_size": 2.9}, "PBEsol against r²SCAN": {"on_each_member's_sign": {"agree": 2, "disagree": 0}, "on_each_pair's_order": {"agree": 1, "disagree": 0}, "mean_difference": 0.025, "mean_absolute_difference_as_percent_of_the_mean_size": 0.0, "mean_absolute_difference_in_changes_between_members_as_percent_of_their_mean_size": 2.9}}}, {"quantity": "C 1s binding energy from the clean face's vacuum level, in eV", "methods_and_checks": ["Plane-wave PAW DFT in VASP 6.6.1, as the difference of total energies with and without a core hole, corrected on a surface for the hole's periodic images. Each functional takes the same structure, which r²SCAN+rVV10 in our DFT code relaxed, mostly from a learned potential's proposal. Each element's binding energies are tied to one measured line, so the functionals' agreement on their size shows little, and it's their changes between members that test them. The runs have a frozen core, and on our test molecules r²SCAN's 2p shifts of Al, Si, P and S were on average 6 to 7% larger than all-electron PySCF's, by up to 0.6 eV, and some metals' were off by as large a share or more. A small shift whose initial- and final-state parts nearly cancel can be off by a larger one. A member with unlike atoms of an element gives the sort that its note names. Unless the quantity names an element, that atom can be of another element from one member to the next, as the one that binds comes first. Outside metals each face has its own zero, its vacuum level, so a change of binding energy between faces includes that of their potentials, and spectra wouldn't show it as it stands. Members can differ in their site and coverage, and their own records have the known errors."], "members": [{"member": "HfCp(NMe2)3", "note": "1s of C in C11H25HfN3, bonded to 3 H and N; the mean of 5 at 291.83 and 1 at 292.36 in r²SCAN; its sort is unchecked against measurements", "r²SCAN": 291.92, "HSE06": 291.97, "PBEsol": 291.83}, {"member": "Hf(NEtMe)4", "note": "1s of C in C12H33HfN4, bonded to 3 H and N; the mean of 2 at 290.15 and 2 at 290.82 in r²SCAN; its sort is unchecked against measurements", "r²SCAN": 290.49, "HSE06": 290.51, "PBEsol": 290.42}], "agreement": {"margin": 0.1, "all methods": {"on_each_member's_sign": {"agree": 2, "disagree": 0}, "on_each_pair's_order": {"agree": 1, "disagree": 0}}, "HSE06 against r²SCAN": {"on_each_member's_sign": {"agree": 2, "disagree": 0}, "on_each_pair's_order": {"agree": 1, "disagree": 0}, "mean_difference": 0.035, "mean_absolute_difference_as_percent_of_the_mean_size": 0.0, "mean_absolute_difference_in_changes_between_members_as_percent_of_their_mean_size": 2.1}, "PBEsol against r²SCAN": {"on_each_member's_sign": {"agree": 2, "disagree": 0}, "on_each_pair's_order": {"agree": 1, "disagree": 0}, "mean_difference": -0.08, "mean_absolute_difference_as_percent_of_the_mean_size": 0.0, "mean_absolute_difference_in_changes_between_members_as_percent_of_their_mean_size": 1.4}}}, {"quantity": "shift from the substrate's own line, of a surface atom that the species has changed, in eV", "methods_and_checks": ["Plane-wave PAW DFT in VASP 6.6.1, as the difference of total energies with and without a core hole, corrected on a surface for the hole's periodic images. Each functional takes the same structure, which r²SCAN+rVV10 in our DFT code relaxed, mostly from a learned potential's proposal. Each element's binding energies are tied to one measured line, so the functionals' agreement on their size shows little, and it's their changes between members that test them. The runs have a frozen core, and on our test molecules r²SCAN's 2p shifts of Al, Si, P and S were on average 6 to 7% larger than all-electron PySCF's, by up to 0.6 eV, and some metals' were off by as large a share or more. A small shift whose initial- and final-state parts nearly cancel can be off by a larger one. A member with unlike atoms of an element gives the sort that its note names. Unless the quantity names an element, that atom can be of another element from one member to the next, as the one that binds comes first. Outside metals each face has its own zero, its vacuum level, so a change of binding energy between faces includes that of their potentials, and spectra wouldn't show it as it stands. Members can differ in their site and coverage, and their own records have the known errors."], "members": [{"member": "HfCp(NMe2)3", "note": "1s of surface O bonded to Si, and to Hf of the species; its sort is unchecked against measurements", "r²SCAN": -1.47, "HSE06": -1.49, "PBEsol": -1.37}, {"member": "Hf(NEtMe)4", "note": "1s of surface O bonded to Si, and to Hf of the species; its sort is unchecked against measurements", "r²SCAN": -1.85, "HSE06": -1.85, "PBEsol": -1.77}], "agreement": {"margin": 0.1, "all methods": {"on_each_member's_sign": {"agree": 2, "disagree": 0}, "on_each_pair's_order": {"agree": 1, "disagree": 0}}, "HSE06 against r²SCAN": {"on_each_member's_sign": {"agree": 2, "disagree": 0}, "on_each_pair's_order": {"agree": 1, "disagree": 0}, "mean_difference": -0.01, "mean_absolute_difference_as_percent_of_the_mean_size": 0.6, "mean_absolute_difference_in_changes_between_members_as_percent_of_their_mean_size": 5.3}, "PBEsol against r²SCAN": {"on_each_member's_sign": {"agree": 2, "disagree": 0}, "on_each_pair's_order": {"agree": 1, "disagree": 0}, "mean_difference": 0.09, "mean_absolute_difference_as_percent_of_the_mean_size": 5.4, "mean_absolute_difference_in_changes_between_members_as_percent_of_their_mean_size": 5.3}}}]}